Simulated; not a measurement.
{"formula": "Sc5HfPd6", "space_group": "Immm", "property": "Bader charges", "method": {"name": "r²SCAN, with Bader's analysis of the density", "program": "our DFT code", "known_error": "In our tests on over 100 crystals, our DFT code's and VASP's mean charges of an element differed by 0.01 e in the median, and by about 0.3 e at most, in perchlorates, where our DFT code's match a calculation with all the electrons."}, "notes": ["Sites are numbered by element in the order of the structure's list, and are given only where an element's atoms differ by 0.05 e or more.", "A Bader charge is not an oxidation state: in a salt it's usually smaller, and in an alloy it also counts how the atoms share the space.", "Our own script averages the atoms' charges, and gives any maximum of the density on a bond between two like atoms of a non-metal or metalloid to those atoms.", "Electrons between the atoms, as in an electride, count as an atom's unless the density has a maximum there.", "The values leave out spin–orbit coupling."], "values": {"mean_charges_e": {"Sc": 1.6, "Hf": 1.66, "Pd": -1.61}, "charges_of_unlike_sites_e": {"Pd1": -1.57, "Pd2": -1.63}, "mean_basin_volumes_Å3": {"Sc": 11.0, "Hf": 13.9, "Pd": 24.5}}, "structure": {"cell": {"a": 4.664, "b": 6.619, "c": 13.985}, "sites": [["Sc", "2a", 0, 0, 0], ["Sc", "4i", 0, 0, 0.3302], ["Sc", "4j", 0.5, 0, 0.1659], ["Hf", "2d", 0.5, 0, 0.5], ["Pd", "4h", 0, 0.2384, 0.5], ["Pd", "8l", 0, 0.255, 0.1625]], "relaxed_in": "r²SCAN", "starting_structure": "a calculated one from the Alexandria database"}, "ground_state": {"method": "r²SCAN", "program": "our DFT code", "energy_above_hull_meV_per_atom": 12, "magnetic_order": "none"}, "run_times": {"this_property": ["Our DFT code, r²SCAN single point with Bader charges (12 atoms, 432 k-points): 15 s on 16 vCPUs (AMD EPYC)."]}}